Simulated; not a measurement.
{"formula": "Ti2CoNiPt2Zn2", "space_group": "P-4m2", "property": "Bader charges", "method": {"name": "r²SCAN, with Bader's analysis of the density", "program": "our DFT code", "known_error": "In our tests on over 100 crystals, our DFT code's and VASP's mean charges of an element differed by 0.01 e in the median, and by about 0.3 e at most, in perchlorates, where our DFT code's match a calculation with all the electrons."}, "notes": ["A Bader charge is not an oxidation state: in a salt it's usually smaller, and in an alloy it also counts how the atoms share the space.", "Our own script averages the atoms' charges, and gives any maximum of the density on a bond between two like atoms of a non-metal or metalloid to those atoms.", "Electrons between the atoms, as in an electride, count as an atom's unless the density has a maximum there.", "The values leave out spin–orbit coupling.", "The remaining notes are on the crystal's structure and ground state.", "r²SCAN can give a metal moments that are too large, or that the real one lacks, and can choose the wrong order."], "values": {"mean_charges_e": {"Ti": 1.53, "Co": -0.19, "Ni": -0.37, "Pt": -1.55, "Zn": 0.3}, "mean_basin_volumes_Å3": {"Ti": 9.2, "Co": 13.2, "Ni": 13.4, "Pt": 21.1, "Zn": 11.4}}, "structure": {"cell": {"a": 4.264, "c": 6.039}, "sites": [["Ti", "2g", 0, 0.5, 0.2504], ["Co", "1a", 0, 0, 0], ["Ni", "1c", 0.5, 0.5, 0.5], ["Pt", "1b", 0.5, 0.5, 0], ["Pt", "1d", 0, 0, 0.5], ["Zn", "2g", 0, 0.5, 0.7501]], "relaxed_in": "r²SCAN", "starting_structure": "a calculated one from the Open Quantum Materials Database"}, "ground_state": {"method": "r²SCAN", "program": "our DFT code", "energy_above_hull_meV_per_atom": 0, "magnetic_order": "antiferromagnetic"}, "run_times": {"this_property": ["Our DFT code, r²SCAN single point with Bader charges (16 atoms, 384 k-points, spin-polarised): 43 s on 16 vCPUs (AMD EPYC)."]}}